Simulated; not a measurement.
{"formula": "YAl3(BO3)4", "space_group": "R32", "property": "the elastic constants, and the bulk, shear and Young's moduli", "method": {"name": "small strains, starting from the crystal as relaxed in r²SCAN", "program": "VASP 6.6.1", "run_in": "r²SCAN", "as_run": ["VASP strained the relaxed crystal, in r²SCAN."], "by_quantity": ["bulk modulus: r²SCAN, Hill's mean"], "in_general": "The cell is strained slightly along each independent direction, its atoms are relaxed, and the elastic constants are read from the stresses, in the ground state's own method and magnetic order. The moduli are Hill's means for a dense polycrystal at 0 K. They say how a perfect crystal gives at first, and nothing of when it yields or breaks. Our DFT code, VASP or ABINIT gives the forces and stresses, and our own scripts fit the constants to them. Outside our DFT code they also relax the atoms, and they correct VASP's stress for its cutoff."}, "notes": ["VASP strained the relaxed crystal, in r²SCAN."], "structure": {"cell": {"a": 9.281, "c": 7.222}, "sites": [["Y", "3a", 0, 0, 0], ["Al", "9d", 0.4441, 0, 0], ["B", "3b", 0, 0, 0.5], ["B", "9e", 0.5571, 0, 0.5], ["O", "9e", 0.1488, 0, 0.5], ["O", "9e", 0.4086, 0, 0.5], ["O", "18f", 0.0331, 0.816, 0.1881]], "relaxed_in": "r²SCAN", "starting_structure": "a calculated one from the Materials Project"}, "values": {"bulk_modulus_in_GPa": 206, "shear_modulus_in_GPa": 93, "Young's_modulus_in_GPa": 242}, "notes_on_the_results": {"notes": ["Elastic constants in GPa (atoms relaxed under strains of about 1%, x along a and y in the plane of a and b): C₁₁ = 420, C₁₂ = 211, C₁₃ = 99.3, C₃₃ = 277, C₄₄ = 76.4, C₁₄ = 25.7.", "A polycrystal, by Hill's mean: bulk modulus 206 GPa, shear modulus 92.6 GPa, Young's modulus 242 GPa, Poisson's ratio 0.30."]}, "run_times": {"this_calculation": ["The learned potential PET-OMat, finite-difference Hessian to precondition DFT's relaxation, 5 runs (20 atoms): 10 to 12 s each on 4 vCPUs (Intel Xeon), summing to 54 s.", "VASP, r²SCAN relaxation in a fixed cell for the elastic constants, 5 runs (20 atoms, 100 k-points): from 80 s (2 steps) to 5.2 min (3 steps) on 16 vCPUs, summing to 20 min.", "Together these used 5.4 vCPU-hours."]}}